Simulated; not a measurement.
{"formula": "SrAlSi2", "space_group": "P-3m1", "property": "electric field gradients and quadrupole couplings", "method": {"name": "r²SCAN", "program": "dft", "known_error": "In our tests on 74 crystals, 83 quadrupole couplings of various elements lay typically 10% from the measured ones, and within 25% four times in five, though small ones can be far off."}, "notes": ["The gradients are for atoms at rest. Vzz is the tensor's principal value of largest size. A coupling is the size of eQVzz/h, for the isotope's tabulated quadrupole moment Q (Stone, IAEA, INDC(NDS)-0833, 2021). A site's number counts its element's sites in the structure's order."], "caution": "Some of these results are doubtful; see the notes after them.", "values": {"sites": {"Sr": {"Vzz_1e21_V_per_m2": 0.45, "asymmetry": 0.0, "isotope": "87Sr", "quadrupole_coupling_size_MHz": 3.29, "highest_NQR_line_MHz": 0.548}, "Al": {"Vzz_1e21_V_per_m2": 0.68, "asymmetry": 0.0, "Vzz_axis": "along c (towards a neighbouring Si)", "isotope": "27Al", "quadrupole_coupling_size_MHz": 2.41, "highest_NQR_line_MHz": 0.723}, "Si1": {"Vzz_1e21_V_per_m2": -3.2, "asymmetry": 0.0}, "Si2": {"Vzz_1e21_V_per_m2": 0.44, "asymmetry": 0.0}}}, "structure": {"cell": {"a": 4.116, "c": 12.49}, "sites": [["Sr", "2c", 0, 0, 0.2003], ["Al", "2d", "1/3", "2/3", 0.4264], ["Si", "2d", "1/3", "2/3", 0.0303], ["Si", "2d", "1/3", "2/3", 0.6336]], "relaxed_in": "r²SCAN", "starting_structure": "a calculated one, made by putting other elements into a structure from the Materials Project or the Crystallography Open Database and relaxing it with the learned potential PET-OMat"}, "ground_state": {"method": "r²SCAN", "program": "dft", "energy_above_hull_meV_per_atom": 14, "magnetic_order": "none"}, "notes_on_the_results": {"notes": ["By Löwdin's projections, Al's p orbital along the axis of Vzz holds 0.64 electrons, and the two across it 0.64 each on average. These counts move charge from anions to cations, so they compare only between sites with like neighbours, and to about 0.03 electron. In our tests an imbalance of under 0.2 electron followed the gradient poorly.", "At Sr, Si1 and Si2, a coarser mesh of k-points may change the gradient by up to a quarter, or by 0.04 × 10²¹ V/m² where it is small."]}, "run_times": {"this_property": ["r²SCAN single point with electric field gradients, 2 runs (8 atoms): 7 s (1,215 k-points) and 8 s (2,800 k-points) on 16 vCPUs.", "r²SCAN single point (8 atoms, 576 k-points): 12 s on 4 vCPUs (AMD EPYC).", "Together these used 4.8 vCPU-minutes."]}}